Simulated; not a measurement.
{"formula": "La2Co2Al", "space_group": "Cmmm", "property": "magnetic ground state among collinear orders", "method": {"name": "r²SCAN", "program": "dft", "known_error": "On metals of V to Ni other than oxides and halides in our tests, it told rightly whether a magnet has a net moment or is an antiferromagnet in 82 of 96, made strong magnets' net moments 14% too large on average, and gave moments to 13 of 22 that have no magnetic order. Its competing phases and elements may have used any of our builds. Put on one zero, their energies agreed within 0.13 meV per atom in nine of ten, but about one magnetic run in fifty ended in another state."}, "notes": ["The moments are spins alone, and a site's is that within a sphere whose radius is about 0.4 of its atom's shortest bond.", "r²SCAN puts the magnetic metals Cr, Fe and Co too low in energy beside many of their compounds, so one that has been made can seem unstable, most of all where that element is among its competing phases.", "Plain r²SCAN's moments in the antiferromagnetic metals that we tested were about right where the measured ones are large, but 1 to 2 μB too high where those are about 2 μB or less. Plain r²SCAN also gives moments, small or large, to many metals that have no magnetic order."], "caution": "Some of these results are doubtful; see the notes after them.", "structure": {"cell": {"a": 3.917, "b": 13.537, "c": 4.244}, "sites": [["La", "4i", 0, 0.1275, 0], ["Co", "4j", 0, 0.2918, 0.5], ["Al", "2c", 0.5, 0, 0.5]], "relaxed_in": "r²SCAN", "starting_structure": "a guess, made by putting other elements into a known structure and scaling its cell"}, "values": {"magnetic_order": "antiferromagnetic", "kind_of_order_is_decided_in_this_method": true, "net_moment_μB_per_formula_unit": 0.0, "site_moments_μB": {"Co": [1.58, -1.58], "Al": [0.05, -0.05]}, "list_of_orders": [{"order": "the ground state's order (spins opposed in none of the Co–Co pairs at 2.27 Å, all at 4.24 Å and none at 5.64 Å)", "energy_meV_per_magnetic_atom": -26}, {"order": "spins opposed in none of the Co–Co pairs at 2.27 Å, half at 4.24 Å and none at 5.64 Å", "energy_meV_per_magnetic_atom": -19.7}, {"order": "parallel spins", "energy_meV_per_magnetic_atom": 0}, {"order": "spins opposed in none of the Co–Co pairs at 2.27 Å, all at 4.24 Å and all at 5.64 Å", "energy_meV_per_magnetic_atom": 4.2}, {"order": "spins opposed in all of the Co–Co pairs at 2.27 Å, none at 4.24 Å and none at 5.64 Å (0.7 μB on Co)", "energy_meV_per_magnetic_atom": 221}]}, "ground_state": {"method": "r²SCAN", "program": "dft", "energy_above_hull_meV_per_atom": 119}, "notes_on_the_results": {"notes": ["By their coarse meshes of k-points, the list's energies can be several meV off.", "Spins are parallel out to 3.92 Å, and opposed in all of the Co–Co pairs at 4.24 Å and in all at 4.81 Å. The spins form alternating (001) layers, 4.2 Å apart.", "This is the lowest state found from 14 collinear starts. The list's distances and energies, per Co, are from rougher runs with fewer k-points, on the structure relaxed from parallel spins. With the two compared states relaxed and with the full k-points, this state lies 28 meV per Co below parallel spins. The list leaves out further states, from +25 up."]}}